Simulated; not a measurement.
{"formula": "La5Ru2Au", "space_group": "I4/mcm", "property": "electric field gradients and quadrupole couplings", "method": {"name": "r²SCAN", "program": "dft", "known_error": "These runs use's own PAW data, which differ from the ground state's."}, "notes": ["The gradients are for atoms at rest. Vzz is the tensor's principal value of largest size. A coupling is the size of eQVzz/h, for the isotope's tabulated quadrupole moment Q (Stone, IAEA, INDC(NDS)-0833, 2021). A site's number counts its element's sites in the structure's order.", "Spin–orbit coupling is left out, which can move the gradients at and beside Au. In our tests it moved some heavy elements' by next to nothing, and Bi's in Bi₂Se₃ by over half."], "caution": "Some of these results are doubtful; see the notes after them.", "structure": {"cell": {"a": 7.893, "c": 14.145}, "sites": [["La", "4c", 0, 0, 0], ["La", "16l", 0.1659, 0.6659, 0.1324], ["Ru", "8h", 0.3582, 0.8582, 0], ["Au", "4a", 0, 0, 0.25]], "relaxed_in": "r²SCAN", "starting_structure": "a calculated one from the Alexandria database"}, "values": {"sites": {"La1": {"Vzz_1e21_V_per_m2": null}, "La2": {"Vzz_1e21_V_per_m2": 8.58, "asymmetry": 0.13, "isotope": "139La", "quadrupole_coupling_size_MHz": 42.7, "highest_NQR_line_MHz": 9.14}, "Ru": {"Vzz_1e21_V_per_m2": -4.39, "asymmetry": 0.43, "isotope": "101Ru", "quadrupole_coupling_size_MHz": 48.8, "highest_NQR_line_MHz": 14.2}, "Au": {"Vzz_1e21_V_per_m2": -10.6, "asymmetry": 0.0, "Vzz_axis": "along c (towards a neighbouring La)", "isotope": "197Au", "quadrupole_coupling_size_MHz": 140, "highest_NQR_line_MHz": 69.8}}}, "ground_state": {"method": "r²SCAN", "program": "dft", "energy_above_hull_meV_per_atom": 20, "magnetic_order": "none"}, "notes_on_the_results": {"notes": ["In 10²¹ V/m², Vzz comes out as −0.17 (asymmetry 0.00) at La1. That isn't given as a value, since it changes much with the k-points.", "At Au, a coarser mesh of k-points changes the gradient by 5%.", "By Löwdin's projections in the DFT code, Au's d orbitals hold 9.61 electrons, and dxy + dx²−y² − (dxz + dyz)/2 − dz² is +0.01, with z along the axis of Vzz. These counts move charge from anions to cations, so they compare only between sites with like neighbours, and to about 0.03 electron. A positive imbalance makes Vzz more positive, but uneven p orbitals, which aren't counted, often outweigh it.", "The gradient at Au is less sure than the known error says. Those of linear gold(I) were 11 to 38% too small, and those of square-planar gold(III) up to 1.9 mm/s off, most of all where the measured one is near zero.", "At La2 and Ru, a coarser mesh of k-points may change the gradient by up to a quarter, or by 0.04 × 10²¹ V/m² where it is small."]}, "run_times": {"this_property": ["r²SCAN single point with electric field gradients (16 atoms, 432 k-points): 4.1 min on 4 vCPUs (Intel Xeon).", "r²SCAN single point with electric field gradients on a coarser k-mesh as a check (16 atoms, 200 k-points): 44 s on 4 vCPUs (Intel Xeon).", "r²SCAN single point (16 atoms, 200 k-points): 64 s on 4 vCPUs (AMD EPYC).", "Together these used 24 vCPU-minutes."]}}